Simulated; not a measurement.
{"formula": "BaHo2ZnO5", "space_group": "Pnma", "property": "the electronic and static permittivities, Born charges and optical vibrations at Γ", "method": {"name": "the dielectric response, starting from the crystal as relaxed in BLYP", "program": "our DFT code", "run_in": "BLYP", "as_run": ["Our DFT code calculated the response to a field and the vibrations at Γ by perturbation theory in BLYP, for the relaxed crystal."], "by_quantity": ["birefringence: BLYP, of the electrons alone, at long wavelengths; in size", "refractive index: BLYP, of the electrons alone, at long wavelengths"], "in_general": "Perturbation theory gives the electronic permittivity and, except in most magnets, the Born charges. Where it can't take the ground state's functional, another stands in. Harmonic vibrations give the ions' part. Against measurements, r²SCAN's electronic permittivity was typically 5% off (HSE06's 2%), at worst 31% high or 66% low, and the top frequency 3%. Across 120 crystals, r²SCAN's static permittivity was typically 4% off below 20, and 21% above. Our DFT code gives the electrons' response and force constants. A repeat uses VASP. Our own scripts take slopes where runs give only forces or Berry phases, impose symmetry and sum rules, find the modes, and apply Gonze and Lee's formulas.", "caveats": ["Our PAW files hold the 4f electrons of Ho in the core, as those of a trivalent ion, so its 4f moments and levels are left out unless a method treats that shell by name."]}, "notes": ["Our DFT code calculated the response to a field and the vibrations at Γ by perturbation theory in BLYP, for the relaxed crystal."], "values": {"electronic_permittivity": 4.4, "static_permittivity": 25.0, "refractive_index": 2.098, "birefringence": 0.022, "lowest_optical_vibration_at_Γ_in_cm⁻¹": 43, "highest_vibration_at_Γ_without_the_longitudinal_shift_in_cm⁻¹": 562, "highest_vibration_at_Γ_with_the_longitudinal_shift_in_cm⁻¹": 562}, "structure": {"cell": {"a": 12.512, "b": 5.793, "c": 7.21}, "sites": [["Ba", "4c", 0.1027, 0.25, 0.0777], ["Ho", "4c", 0.2082, 0.25, 0.6168], ["Ho", "4c", 0.4258, 0.25, 0.8985], ["Zn", "4c", 0.3516, 0.25, 0.308], ["O", "4c", 0.4005, 0.25, 0.574], ["O", "8d", 0.067, 0.501, 0.6599], ["O", "8d", 0.2245, 0.0003, 0.3565]], "relaxed_in": "BLYP", "starting_structure": "a measured one from the Crystallography Open Database"}, "notes_on_the_results": {"notes": ["Electronic permittivity ε∞, with the ions held: 4.43 along a, 4.43 along b and 4.34 along c, with a mean of 4.40. Well below the gap and above the vibrations, the mean gives a refractive index of 2.098, and the birefringence is 0.022.", "Born charges in e, as means over directions, with their range over an element's sites: Ba +2.77, Ho +3.67 to +3.84, Zn +2.12, O −2.51 to −2.44.", "Static permittivity, with the ions free and the cell held: 23.3 along a, 28.6 along b and 23.0 along c, with a mean of 25.0. Of the 20.6 that the ions add to the mean, 2.94 comes from the vibration at 181 cm⁻¹ (kinetic energy 81% O and 19% Zn), 2.46 from that at 242 cm⁻¹ (72% O, 16% Ho and 12% Zn) and 2.13 from that at 83 cm⁻¹ (46% O, 39% Ba and 15% Ho). The lowest vibration that adds 0.1 or more is at 59 cm⁻¹ (65% Ba and 30% Ho), and adds 0.51. The polar vibrations' mean frequency, weighted by what each adds and taken over inverse squares, is 131 cm⁻¹.", "Optical vibrations at Γ, without the longitudinal shift, run from 43 to 562 cm⁻¹, and number 105. The lowest one's kinetic energy is 51% Ho, 25% O and 16% Ba, and the highest one's 99% O. With the field that a long polar wave brings, the highest frequency in any direction is 562 cm⁻¹."]}, "run_times": {"this_calculation": ["Our DFT code, BLYP DFPT Γ-point phonons, permittivity and Born charges with their ground state (36 atoms, 16 k-points, 72-point k-mesh for the field's response in a reduced basis): 9.6 min on 16 vCPUs (AMD EPYC)."]}}